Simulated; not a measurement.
{"formula": "YPSe2S2", "space_group": "P-1", "property": "band gap", "method": {"name": "HSE06, without phonons or spin–orbit coupling, but for the values that name the coupling", "program": "dft", "known_error": "In our tests on 150 semiconductors to which it gave 1 to 4 eV, HSE06 missed the measured gap by 0.3 eV on average, and was up to about 1 eV too narrow in ionic ones."}, "notes": ["HSE06's band edges were sought on its k-mesh, at points where the ground state's bands lie at or near their edges, and where its own levels pointed to a narrower gap. So a place that symmetry doesn't fix is usually taken from those bands, and is only rough.", "Coordinates of k are in the reciprocal axes of the conventional cell."], "values": {"band_gap_eV": 2.61, "gap_type": "indirect", "valence_top_at": "near k = (0.44, 0.01, −0.08)", "conduction_bottom_at": "near k = (0.1, 0, 0.33)", "least_direct_gap_eV": 2.72, "least_direct_gap_at": "Γ", "band_gap_with_spin_orbit_eV": 2.59}, "structure": {"cell": {"a": 6.524, "b": 6.733, "c": 6.853, "alpha": 86.01, "beta": 87.14, "gamma": 84.84}, "sites": [["Y", "2i", 0.2068, 0.2064, 0.0664], ["P", "2i", 0.3038, 0.7627, 0.795], ["Se", "2i", 0.1081, 0.5202, 0.7451], ["Se", "2i", 0.3777, 0.764, 0.1093], ["S", "2i", 0.1016, 0.0125, 0.7414], ["S", "2i", 0.4393, 0.2474, 0.3778]], "relaxed_in": "r²SCAN+rVV10", "starting_structure": "a calculated one from the Open Quantum Materials Database"}, "ground_state": {"method": "r²SCAN+rVV10", "program": "dft", "energy_above_hull_meV_per_atom": 4, "band_gap_eV": 1.99, "magnetic_order": "none"}, "notes_on_the_results": {"notes": ["The gap with spin–orbit coupling is HSE06's, less the 0.02 eV that the coupling takes from the gap in r²SCAN on this structure."]}, "run_times": {"this_property": ["HSE06 single point with band energies (12 atoms, 36 k-points, bands at 7 k-points): 30 s on 16 vCPUs (AMD EPYC).", "r²SCAN single point (12 atoms, 36 k-points): 11 s on 4 vCPUs (AMD EPYC).", "r²SCAN single point (12 atoms, 144 k-points): 12 s on 16 vCPUs (AMD EPYC).", "r²SCAN single point with band energies, 2 runs (12 atoms, 36 k-points): 10 s (bands at 126 k-points) and 10 s (bands at 58 k-points) on 16 vCPUs (AMD EPYC).", "r²SCAN single point with band energies, 2 runs (12 atoms, 36 k-points, bands at 15 k-points): 11 to 20 s each on 4 vCPUs.", "r²SCAN+SOC single point with band energies (12 atoms, 36 k-points, with a search for the band edges over many further k-points): 15 s on 16 vCPUs (AMD EPYC).", "Together these used 23 vCPU-minutes.", "Of these, the runs added for a study of the band edges with spin–orbit coupling (methods run: r²SCAN, r²SCAN+SOC) used 15 vCPU-minutes.", "A calculation may also rest on runs that weren't added for it."]}}